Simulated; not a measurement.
{"formula": "InTi4Se8", "space_group": "R-3m", "property": "orbital make-up of the electronic states", "method": {"name": "r²SCAN+rVV10, with Löwdin's projections of the states", "program": "our DFT code", "known_error": "In our tests on 61 crystals, our DFT code and VASP agreed within 0.05 eV on a centre and 1 point on a share nine times in ten, but another choice of orbitals often changes a share by 10 to 60% of itself, and typically moves a centre by 0.1 eV, or by 0.3 for an early metal's d and 0.7 for a metal's p."}, "notes": ["Our DFT code projects the states on free atoms' orbitals, made orthogonal by Löwdin's method, and our own script averages over energy, so counts and shares are approximate.", "A shell's centre is the mean energy of the middle 80% of its filled states, over all its element's atoms, and its marks are the means around their 10% and 90% points. Its count includes its share of the bonds, so a formally empty shell has one too.", "Energies are from the Fermi level, and states are counted down to −17 eV. A shell may have gaps between its marks, so its centre is a mean and needn't be a level. Weight in a distant band can pull a mark far out, and the centre too.", "Densities of states are of both spins, and are converged to about 5%, except beside narrow peaks and in dips. Those at the Fermi level are averaged over about 0.1 eV, so beside a steep edge they take in its tail.", "The rest of the states lies in shells that aren't named, such as most elements' outer s, or in no orbital, as between the atoms. Most metals' empty p shells aren't projected on, so their neighbours' counts and shares take in part of that weight.", "These states are calculated without spin–orbit coupling, which would split In 5p and Se 4p."], "values": {"filled_shells": {"In 5s": {"electrons_per_atom": 1.5, "centre_eV": -4.27, "lower_mark_eV": -9.1, "upper_mark_eV": -0.7}, "In 5p": {"electrons_per_atom": 1.3, "centre_eV": null, "lower_mark_eV": null, "upper_mark_eV": -3.2}, "Ti 3d": {"electrons_per_atom": 2.7, "centre_eV": -3.02, "lower_mark_eV": null, "upper_mark_eV": -0.5}, "Se 4p": {"electrons_per_atom": 4.5, "centre_eV": -3.46, "lower_mark_eV": -5.3, "upper_mark_eV": -1.8}}, "states_at_the_fermi_level_per_eV_per_atom": 0.37, "mean_states_per_eV_per_atom_in_ranges_from_the_fermi_level": {"−1.5 to 0 eV": 0.25, "−0.3 to 0 eV": 0.26, "0 to 0.3 eV": 0.61, "0 to 1.5 eV": 1.1}, "shares_at_the_fermi_level_percent": {"Ti 3d": 81, "Se 4p": 13, "In 5s": 2, "In 5p": 1, "the rest": 4}, "states_at_the_fermi_level_per_eV_per_atom_of_its_element": {"In 5s": 0.072, "In 5p": 0.034, "Ti 3d": 0.97, "Se 4p": 0.075}}, "structure": {"cell": {"a": 7.128, "c": 21.176}, "sites": [["In", "3a", 0, 0, 0], ["Ti", "3b", 0, 0, 0.5], ["Ti", "9d", 0.5, 0, 0.5], ["Se", "6c", 0, 0, 0.2385], ["Se", "18h", 0.166, 0.834, 0.5725]], "relaxed_in": "r²SCAN+rVV10", "starting_structure": "a calculated one from the Alexandria database"}, "ground_state": {"method": "r²SCAN+rVV10", "program": "our DFT code", "energy_above_hull_meV_per_atom": 27, "magnetic_order": "none"}, "notes_on_the_results": {"notes": ["Part of In 5p lies far down, among the s bands, which pull its lower mark down to −14.0 eV, and can pull its centre too, which comes out at −7.27 eV, so neither is given as a value.", "Part of Ti 3d lies far down, among the s bands, which pull its lower mark down to −7.2 eV, so that isn't given as a value.", "Within 1.5 eV of the Fermi level the density of states, per eV and atom and averaged over about 0.1 eV, is highest (2.11) at +1.15 eV. Within 1.5 eV of the Fermi level it is lowest (0.16) at −0.40 eV."]}, "run_times": {"this_property": ["Our DFT code, r²SCAN+rVV10 single point with density of states (13 atoms, 6×6×6 k-mesh, 11×11×11 k-mesh for the density of states): 45 s on 16 vCPUs (AMD EPYC)."]}}